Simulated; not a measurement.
{"material": "amorphous C₃₉H₃₄Si₂₇ at 1.795 g/cm³", "family": "covalent amorphous films", "design": {"base": "Si", "second": "C", "second_percent": 39, "third": "H", "third_percent": 34, "fourth": null, "fourth_percent": 0, "packing": 77}, "nominal_atomic_percent": {"C": 39.0, "H": 34.0, "Si": 27.0}, "method": "One cell of this glass, which learned potentials quenched from the melt and DFT then relaxed. One cell's values scatter about the glass's. Springs hindered gas molecules from forming while it was hot, and where there is Si they also hinder any O from bonding to C or H. The density is an input. So fast a quench leaves far more dangling bonds than a real film has, and the composition may really crystallise or unmix. VASP then calculated the cells in r²SCAN+rVV10 at one k-point, without spin. A cell counts as relaxed if no force is over 0.15 eV/Å. A learned potential proposes how the ions follow a strain or a field, and directions in which it slides are pinned. That can leave one cell's modulus a fifth too high. The moduli are Voigt's averages, an upper bound. Neighbours are counted within 0.4 Å of the sum of their covalent radii but not across four-membered rings, and their means are over the atoms other than hydrogen. The mean bond length averages each kind of bond's median, and leaves out bonds to hydrogen. The formation energy is from the elements' crystals and molecules, whose runs had their own cutoff and k-meshes, with no correction. The electrons' responses are plain r²SCAN's. The spectrum is of independent electrons on a finer mesh, with the empty bands raised by HSE06's shift. The index is at 633 nm, from ε∞ in a finite field, with that spectrum's dispersion. A defect's absorption can pull a cell's index below √ε∞.", "check_against_measurements": {"summary": "Against measurements on deposited films, at their measured densities, this method's mean error, and its root-mean-square error in a change, were: Young's modulus 15% high and 31% (9 cases, and 4 with no value); index 31% high and 76% (10 cases, and 7 with no value); dielectric constant κ 4% low and 23% (13 cases, and 1 with no value). Over amorphous materials of all sorts, they were 1% high and 2% for 50 bond lengths, and 1% high and 13% for 53 coordination numbers. The index did no better than predicting no change. No formation energy or thermal conductivity was compared.", "properties": {"Young's modulus": {"bar": "missed, with an error in a change of 31%, against a bar of 22% and 143% for predicting no change", "least_change_taken_as_resolved": "37%"}, "dielectric constant κ": {"bar": "missed, with an error in a change of 23%, against a bar of 15% and 40% for predicting no change", "least_change_taken_as_resolved": "27%"}, "mean bond length": {"bar": "missed, with an error in a change of 2.7% among films, against a bar of 2% and 22% for predicting no change", "least_change_taken_as_resolved": "4%"}, "mean coordination number": {"bar": "missed, with an error in a change of 13% (15% among films), against a bar of 10% and 69% for predicting no change", "least_change_taken_as_resolved": "17%"}}, "failed": {"refractive index": "an error in a change of 76%, against a bar of 3.5% and 18% for predicting no change"}}, "atoms_in_the_cell": {"C": 51, "H": 44, "Si": 35}, "density_g_per_cm3": 1.795, "youngs_modulus_gpa": 75.469, "mean_coordination": 3.86, "mean_bond_length_angstrom": 1.878, "formation_energy_ev_per_atom": 0.066, "pressure_gpa": -2.713, "bulk_modulus_gpa": 41.19, "shear_modulus_gpa": 31.587, "hse06_gap_between_levels_at_gamma_ev": 0.181, "failures": ["It gave no response to a field. Its gap in r²SCAN is under 0.25 eV, which is too narrow for a finite field."], "structure_from_the_learned_potential": {"cubic_cell_side_angstrom": 11.49, "positions_angstrom": {"C": [[0.868, 10.993, 6.436], [7.907, 8.771, 11.219], [4.017, 7.56, 7.633], [3.152, 5.253, 3.899], [7.555, 7.411, 5.916], [0.131, 4.884, 4.146], [1.038, 8.523, 7.068], [9.736, 10.896, 1.772], [2.634, 8.085, 4.895], [0.088, 8.224, 0.539], [5.077, 7.668, 10.271], [9.259, 8.588, 3.751], [1.996, 10.668, 1.118], [9.469, 9.364, 6.866], [1.899, 5.642, 6.758], [9.806, 0.105, 4.825], [4.225, 1.234, 1.815], [0.485, 10.139, 9.654], [6.135, 10.518, 9.242], [9.787, 0.465, 8.064], [9.164, 4.679, 6.784], [3.272, 2.976, 5.95], [3.342, 11.101, 9.905], [10.403, 7.548, 9.136], [0.387, 1.119, 10.672], [5.539, 7.984, 3.702], [8.401, 9.329, 8.007], [8.774, 11.414, 10.553], [10.601, 6.868, 5.811], [10.435, 4.261, 6.885], [0.314, 9.331, 3.663], [7.419, 1.551, 6.479], [4.24, 10.355, 3.337], [8.073, 2.68, 9.25], [5.176, 5.514, 6.175], [5.365, 10.338, 0.555], [3.3, 10.124, 8.785], [0.314, 6.191, 3.35], [7.111, 2.364, 2.509], [5.203, 8.404, 7.053], [6.554, 10.764, 1.517], [7.244, 2.02, 3.914], [5.999, 4.52, 5.419], [6.145, 1.524, 11.172], [2.704, 7.869, 2.168], [3.619, 4.787, 8.955], [1.937, 7.241, 9.771], [0.685, 4.414, 9.456], [5.922, 6.54, 9.53], [7.18, 10.361, 4.783], [7.299, 6.911, 8.973]], "H": [[10.431, 0.968, 4.55], [0.053, 1.562, 0.122], [5.909, 7.233, 3.0], [10.572, 8.61, 0.725], [3.571, 3.766, 8.578], [7.289, 3.424, 9.141], [4.154, 5.436, 3.506], [5.706, 2.502, 10.95], [3.859, 11.054, 4.082], [10.618, 4.477, 3.993], [8.088, 2.392, 2.016], [4.709, 7.277, 11.227], [7.771, 5.999, 8.591], [8.369, 4.155, 7.305], [6.548, 1.081, 6.96], [6.668, 3.357, 2.359], [11.127, 4.691, 9.389], [3.78, 1.928, 1.099], [1.183, 0.514, 6.159], [0.032, 7.159, 0.776], [3.763, 2.462, 5.124], [10.679, 3.365, 7.452], [8.7, 5.594, 4.279], [3.914, 4.738, 10.005], [3.924, 1.528, 2.82], [0.788, 3.45, 8.961], [0.925, 4.27, 10.511], [10.631, 10.802, 1.153], [8.546, 8.28, 2.986], [7.832, 7.904, 0.404], [0.74, 1.932, 10.043], [6.009, 5.703, 10.228], [8.726, 2.26, 0.373], [1.519, 11.454, 1.719], [2.227, 2.661, 5.98], [10.465, 6.464, 9.264], [0.148, 6.03, 2.283], [2.185, 6.842, 10.772], [9.589, 0.49, 1.854], [6.069, 4.803, 4.357], [0.818, 4.104, 3.821], [3.741, 2.617, 6.868], [2.777, 4.391, 3.344], [4.927, 11.283, 6.832]], "Si": [[6.076, 9.174, 10.742], [8.321, 9.008, 5.295], [6.803, 2.921, 5.375], [3.826, 10.885, 1.61], [3.352, 4.841, 5.726], [3.767, 8.575, 3.489], [1.457, 10.066, 8.004], [2.45, 7.441, 6.586], [1.352, 8.983, 1.802], [5.751, 7.353, 5.475], [8.555, 1.748, 7.887], [10.856, 7.669, 4.088], [10.76, 8.028, 7.251], [10.378, 11.023, 6.547], [0.352, 8.313, 10.141], [5.139, 0.034, 10.482], [0.185, 5.366, 5.979], [10.144, 10.221, 3.481], [1.652, 11.171, 10.794], [4.948, 10.152, 7.792], [6.09, 9.912, 3.424], [7.052, 8.075, 7.542], [2.117, 6.776, 3.479], [8.288, 10.425, 0.63], [7.993, 1.662, 10.719], [1.263, 9.403, 5.28], [10.568, 0.048, 9.763], [3.498, 8.175, 9.271], [6.067, 1.145, 1.512], [8.866, 6.152, 5.651], [4.817, 5.911, 8.041], [8.649, 8.102, 9.557], [7.915, 0.536, 4.882], [1.939, 5.572, 8.704], [7.996, 10.84, 8.95]]}}, "structure_relaxed_by_dft": {"cubic_cell_side_angstrom": 11.49, "positions_angstrom": {"C": [[0.912, 11.003, 6.415], [7.913, 8.784, 11.228], [4.007, 7.561, 7.643], [3.143, 5.277, 3.913], [7.565, 7.419, 5.911], [0.13, 4.856, 4.155], [1.025, 8.534, 7.052], [9.753, 10.911, 1.744], [2.618, 8.089, 4.898], [0.076, 8.236, 0.551], [5.091, 7.648, 10.285], [9.265, 8.602, 3.731], [1.981, 10.671, 1.124], [9.485, 9.389, 6.85], [1.888, 5.644, 6.77], [9.828, 0.124, 4.797], [4.221, 1.243, 1.834], [0.475, 10.139, 9.659], [6.133, 10.49, 9.268], [9.888, 0.512, 8.043], [9.133, 4.696, 6.793], [3.223, 2.965, 5.927], [3.336, 11.088, 9.906], [10.4, 7.568, 9.129], [0.41, 1.143, 10.634], [5.552, 7.998, 3.677], [8.4, 9.363, 7.99], [8.783, 11.435, 10.542], [10.602, 6.868, 5.802], [10.411, 4.272, 6.918], [0.329, 9.346, 3.645], [7.44, 1.532, 6.465], [4.237, 10.361, 3.365], [8.034, 2.675, 9.217], [5.181, 5.526, 6.175], [5.33, 10.318, 0.571], [3.296, 10.144, 8.805], [0.299, 6.17, 3.352], [7.189, 2.316, 2.497], [5.209, 8.4, 7.043], [6.559, 10.751, 1.53], [7.266, 2.036, 3.909], [5.954, 4.495, 5.442], [6.148, 1.504, 11.18], [2.674, 7.897, 2.197], [3.611, 4.785, 8.968], [1.923, 7.246, 9.771], [0.679, 4.432, 9.489], [5.941, 6.515, 9.54], [7.188, 10.374, 4.762], [7.322, 6.914, 8.982]], "H": [[10.443, 0.994, 4.508], [0.113, 1.679, 0.05], [5.916, 7.226, 2.986], [10.545, 8.6, 0.728], [3.559, 3.761, 8.586], [7.173, 3.329, 9.064], [4.15, 5.506, 3.543], [5.702, 2.487, 10.976], [3.879, 11.079, 4.109], [10.62, 4.427, 4.0], [8.147, 2.119, 1.997], [4.731, 7.265, 11.253], [7.817, 6.011, 8.6], [8.337, 4.178, 7.324], [6.586, 1.024, 6.942], [6.882, 3.338, 2.234], [11.116, 4.705, 9.452], [3.798, 1.945, 1.106], [1.191, 0.546, 6.167], [0.036, 7.165, 0.79], [3.667, 2.453, 5.068], [10.633, 3.385, 7.516], [8.681, 5.613, 4.256], [3.902, 4.731, 10.024], [3.9, 1.538, 2.837], [0.772, 3.465, 8.988], [0.962, 4.292, 10.539], [10.641, 10.804, 1.108], [8.507, 8.294, 3.004], [7.849, 7.908, 0.407], [0.797, 1.887, 9.935], [6.048, 5.689, 10.256], [8.697, 2.308, 0.366], [1.509, 11.489, 1.698], [2.165, 2.68, 5.981], [10.43, 6.479, 9.271], [0.15, 6.007, 2.278], [2.147, 6.833, 10.776], [9.619, 0.512, 1.816], [5.958, 4.713, 4.359], [0.84, 4.088, 3.833], [3.712, 2.581, 6.827], [2.8, 4.41, 3.336], [4.939, 11.293, 6.858]], "Si": [[6.084, 9.156, 10.756], [8.345, 9.01, 5.295], [6.802, 2.905, 5.401], [3.807, 10.892, 1.638], [3.305, 4.834, 5.732], [3.776, 8.583, 3.507], [1.43, 10.063, 8.004], [2.433, 7.438, 6.595], [1.298, 9.017, 1.841], [5.765, 7.389, 5.463], [8.576, 1.714, 7.884], [10.843, 7.659, 4.07], [10.749, 8.029, 7.241], [10.405, 11.041, 6.535], [0.338, 8.309, 10.146], [5.168, 0.022, 10.503], [0.166, 5.345, 5.984], [10.154, 10.23, 3.449], [1.612, 11.164, 10.803], [4.977, 10.137, 7.798], [6.086, 9.907, 3.404], [7.07, 8.065, 7.543], [2.088, 6.778, 3.511], [8.293, 10.436, 0.618], [7.996, 1.673, 10.7], [1.262, 9.412, 5.284], [10.577, 0.063, 9.748], [3.5, 8.141, 9.294], [6.058, 1.114, 1.526], [8.869, 6.149, 5.641], [4.816, 5.911, 8.064], [8.656, 8.122, 9.568], [7.948, 0.538, 4.888], [1.929, 5.573, 8.711], [7.962, 10.84, 8.959]]}}, "run_times": ["melt and quenches on learned NEPs in LAMMPS, and an anneal on PET-MAD-S 1.6, 6 runs (129 to 130 atoms): 3,461 to 10,067 s each on 4 vCPUs (AMD EPYC, Intel Xeon).", "r²SCAN+rVV10 relaxation in VASP, 6 runs (129 to 130 atoms): 638 to 1,032 s each on 16 vCPUs (AMD EPYC, Intel Xeon).", "r²SCAN response to a field in VASP, 3 runs (129 to 130 atoms): 870 to 2,394 s each on 16 vCPUs (AMD EPYC, Intel Xeon).", "r²SCAN response to a field in VASP (again, by damped steps, as the Born charges had missed their sum rule), 3 runs (129 to 130 atoms): 2,387 to 9,871 s each on 16 vCPUs (AMD EPYC).", "r²SCAN+rVV10 force constants in VASP, 3 runs (129 to 130 atoms): 828 to 962 s each on 16 vCPUs (AMD EPYC).", "r²SCAN+rVV10 elastic constants in VASP, 6 runs (129 to 130 atoms): 1,174 to 1,395 s each on 16 vCPUs (AMD EPYC).", "HSE06 levels in VASP, 4 runs (129 to 130 atoms): 115 to 771 s each on 16 vCPUs (AMD EPYC, Intel Xeon).", "r²SCAN optical spectrum in VASP, 4 runs (129 to 130 atoms): 459 to 1,254 s each on 16 vCPUs (AMD EPYC).", "r²SCAN response to a field in VASP, with no result: 132 s on 16 vCPUs (AMD EPYC)."]}